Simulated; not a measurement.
{"formula": "MgMnTeO6", "space_group": "P312", "property": "shifts of the vibrations at Γ with pressure", "method": {"name": "harmonic modes at Γ, from force constants by displacements in r²SCAN+U, in cells with 2% less and more volume, with the shape and atoms relaxed, in the same magnetic order", "program": "The DFT code, with our own scripts for the modes and their slopes", "known_error": "We haven't tested a magnet's slopes against measurement, but in 14 insulators without moments, half of 62 measured slopes, all under 10 cm⁻¹ per GPa, were met within 0.4."}, "notes": ["A Grüneisen parameter is −d ln ν/d ln V, and a slope is that times the frequency over the bulk modulus, both at zero pressure and 0 K.", "Polar modes are taken at their transverse frequencies.", "The magnetic order lowers the symmetry, and so splits some lines. Their means are given.", "In our tests, two codes' Grüneisen parameters differed by up to 0.15 for lines above 170 cm⁻¹, and mostly by up to 0.4 for those from 90 to 150, and none under 90 was compared.", "The values leave out spin–orbit coupling.", "The remaining notes are on the crystal's structure and ground state.", "In our tests on oxides, the gap in r²SCAN with a U missed measured ones by 0.5 eV on average, and was about as often too wide as too narrow.", "r²SCAN+U can choose the wrong magnetic order, or give one to a crystal that really has none."], "values": {"highest_mode_slope_cm-1_per_GPa": 4.2, "highest_mode_gruneisen_parameter": 0.76, "least_gruneisen_parameter_of_modes_from_50_cm-1": -0.34, "modes": [{"frequency_cm-1": 186, "symmetry": "A2", "allowed_in": "infrared", "gruneisen_parameter": -0.34, "slope_cm-1_per_GPa": -0.5, "kinetic_energy_and_motion": "Mn 44%, Te 40%, O 15%"}, {"frequency_cm-1": 249, "symmetry": "A2", "allowed_in": "infrared", "gruneisen_parameter": 1.46, "slope_cm-1_per_GPa": 2.9, "kinetic_energy_and_motion": "Mg 70%, O 27%"}, {"frequency_cm-1": 256, "symmetry": "E", "allowed_in": "Raman and infrared", "gruneisen_parameter": 3.69, "slope_cm-1_per_GPa": 7.5, "kinetic_energy_and_motion": "Mg 91%"}, {"frequency_cm-1": 298, "symmetry": "E", "allowed_in": "Raman and infrared", "gruneisen_parameter": 0.96, "slope_cm-1_per_GPa": 2.3, "kinetic_energy_and_motion": "O 94%"}, {"frequency_cm-1": 306, "symmetry": "A2", "allowed_in": "infrared", "gruneisen_parameter": 2.19, "slope_cm-1_per_GPa": 5.3, "kinetic_energy_and_motion": "O 68%, Mg 21%"}, {"frequency_cm-1": 347, "symmetry": "E", "allowed_in": "Raman and infrared", "gruneisen_parameter": 0.34, "slope_cm-1_per_GPa": 0.9, "kinetic_energy_and_motion": "O 76%, Te 24%"}, {"frequency_cm-1": 405, "symmetry": "E", "allowed_in": "Raman and infrared", "gruneisen_parameter": 0.5, "slope_cm-1_per_GPa": 1.6, "kinetic_energy_and_motion": "Mn 51%, O 32%, Te 16%"}, {"frequency_cm-1": 412, "symmetry": "A1", "allowed_in": "Raman", "gruneisen_parameter": 0.94, "slope_cm-1_per_GPa": 3.1, "kinetic_energy_and_motion": "O 100%"}, {"frequency_cm-1": 500, "symmetry": "E", "allowed_in": "Raman and infrared", "gruneisen_parameter": 1.01, "slope_cm-1_per_GPa": 4.0, "kinetic_energy_and_motion": "O 78%, Mn 21%; stretches Mn–O"}, {"frequency_cm-1": 540, "symmetry": "E", "allowed_in": "Raman and infrared", "gruneisen_parameter": 0.94, "slope_cm-1_per_GPa": 4.0, "kinetic_energy_and_motion": "O 99%; stretches Mn–O"}, {"frequency_cm-1": 558, "symmetry": "A2", "allowed_in": "infrared", "gruneisen_parameter": 0.65, "slope_cm-1_per_GPa": 2.9, "kinetic_energy_and_motion": "O 85%; stretches Mn–O"}, {"frequency_cm-1": 621, "symmetry": "E", "allowed_in": "Raman and infrared", "gruneisen_parameter": 0.92, "slope_cm-1_per_GPa": 4.5, "kinetic_energy_and_motion": "O 95%; stretches Te–O"}, {"frequency_cm-1": 638, "symmetry": "A1", "allowed_in": "Raman", "gruneisen_parameter": 0.82, "slope_cm-1_per_GPa": 4.1, "kinetic_energy_and_motion": "O 100%; stretches Mn–O"}, {"frequency_cm-1": 642, "symmetry": "A2", "allowed_in": "infrared", "gruneisen_parameter": 0.73, "slope_cm-1_per_GPa": 3.7, "kinetic_energy_and_motion": "O 73%; stretches Te–O"}, {"frequency_cm-1": 689, "symmetry": "E", "allowed_in": "Raman and infrared", "gruneisen_parameter": 0.79, "slope_cm-1_per_GPa": 4.3, "kinetic_energy_and_motion": "O 93%; stretches Te–O"}, {"frequency_cm-1": 701, "symmetry": "A1", "allowed_in": "Raman", "gruneisen_parameter": 0.76, "slope_cm-1_per_GPa": 4.2, "kinetic_energy_and_motion": "O 100%; stretches Te–O"}], "bulk_modulus_GPa": 126, "percent_change_of_axes_for_1_percent_of_volume": {"a": 0.2, "c": 0.6}}, "structure": {"cell": {"a": 4.97, "c": 4.535}, "sites": [["Mg", "1a", 0, 0, 0], ["Mn", "1d", "1/3", "2/3", 0.5], ["Te", "1f", "2/3", "1/3", 0.5], ["O", "6l", 0.0035, 0.3578, 0.7298]], "relaxed_in": "r²SCAN+U (U = 1.7 eV on Mn)", "starting_structure": "a calculated one, made by putting other elements into a structure from the Materials Project or the Crystallography Open Database and relaxing it with the learned potential PET-OMat"}, "ground_state": {"method": "r²SCAN+U", "program": "dft", "energy_above_hull_meV_per_atom": 0, "magnetic_order": "antiferromagnetic"}, "notes_on_the_results": {"notes": ["A separate calculation of its harmonic spectrum, by frozen waves, found no imaginary mode at its own wavevectors."]}, "run_times": {"this_property": ["r²SCAN+U relaxation in a fixed cell, 7 runs (18 atoms, 245 k-points, spin-polarised): from 30 s (2 steps) to 60 s (5 steps) on 16 vCPUs (AMD EPYC), summing to 5.3 min.", "r²SCAN+U finite-difference Γ-point phonons with their ground state, 3 runs (18 atoms, 90 k-points, spin-polarised): 8.0 to 15 min each on 16 vCPUs (Intel Xeon), summing to 31 min.", "Together these used 9.8 vCPU-hours."]}}